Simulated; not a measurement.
{"material": "amorphous SiO₂/largely crystalline HfO₂ with an oxide layer of 75% Sr and 25% Ca", "family": "dipole layers between amorphous silica and largely crystalline hafnia", "design": {"dopant": "Sr", "codopant": "Ca", "share": 25}, "added_cations_1e14_per_cm2": {"Ca": 1.81, "Sr": 5.44}, "method": "Learned potentials made this structure. NEP89 quenched the two films, and PET-MAD relaxed them, and then, with every mass set to 25 u, melted the middle of the stack at 5000 K, held it at 3200 K for 4.5 ps, cooled it to 1400 K in 9 ps and then to 100 K, and relaxed it. r²SCAN at 500 eV (PAW, Γ point, dipole correction) then relaxed it for up to 12 steps, towards 0.12 eV/Å. Atoms tagged 0 stayed where the potentials put them, and those tagged 2 moved as one body. The undoped stacks' and crystalline oxides' values were calculated beforehand in the DFT code, with the same PAW files. A threshold shift is the vacuum step of a blank, which is the same stack with a layer of HfO₂, less this stack's.", "check_against_measurements": "This method missed its check: for six elements, differences between mean shifts were 0.32 V off, where 0.25 was allowed and predicting no change gives 0.44. That supports a large change's direction, and not its size. The other quantities are unchecked. No measured shift was compared for Ca. Measured with Sr alone, in other stacks: the most negative of five caps of unknown dose (Kirsch et al., Applied Physics Letters, 2008), whose shifts were 0.25 to 0.6 V in size (Sivasubramani et al., VLSI Symposium 2007).", "limits": "There is no silicon channel, gate metal or fixed charge, and the layer was put at the interface by hand. The potentials have no explicit long-range electrostatics. PET-MAD's energies favour large dipoles more than r²SCAN's do, so it probably exaggerates differences between layers. The slab's free faces can set its gap. The melt's height is fixed by an assumed volume for each oxide, which the added thickness mostly repeats.", "note": "This is one small glass. Its step scatters from glass to glass by 0.6 to 1.2 V, depending on the layer, so only the mean of many is a prediction. A state's shares are as the DFT code divides it among the atoms, and another division would give other shares.", "zero_of_the_shifts": "The blank only adds HfO₂ to HfO₂, which should shift nothing, yet its vacuum step lies 0.26 ± 0.05 V from that of the stack with no layer, for an unknown cause. So the zero of these shifts is unsure by about that much, and those from the blank were mostly more negative than the measured ones.", "threshold_shift_of_all_cells_V": {"mean": -1.085, "standard_error": 0.088, "cells": 127, "mean_from_the_stack_with_no_layer": -0.816}, "r2SCAN": {"vacuum_step_hafnia_less_silica_eV": -0.194, "slab_gap_eV": 3.913, "highest_filled_state_shares": {"O": 0.94, "Si": 0.0, "Hf": 0.04, "Sr": 0.01, "Ca": 0.01}, "lowest_empty_state_shares": {"O": 0.66, "Si": 0.15, "Hf": 0.01, "Sr": 0.12, "Ca": 0.06}, "threshold_shift_V": -1.171, "largest_force_left_eV_per_angstrom": 0.058, "dopants": {"Ca": {"effective_coordination_number": 4.53, "oxygen_bond_angstrom": 2.325, "share_of_its_oxygens_on_Si": 0.33, "share_of_its_oxygens_on_Hf": 0.67}, "Sr": {"effective_coordination_number": 4.83, "oxygen_bond_angstrom": 2.479, "share_of_its_oxygens_on_Si": 0.67, "share_of_its_oxygens_on_Hf": 0.54}}, "Si_O_Si_bridges": 39, "oxygens_on_one_Si": 18, "O_O_bonds": 0}, "structure_from_the_learned_potentials": {"cell_angstrom": [10.5, 10.5, 29.0], "elements": "O O O O O Si Si O Si Si Si Si O O O O O O Si O O O Si O Si Si O Si Si O O O O O O Si O O O O Si O O O O Si Si Si O O O Si Si Si O O O O O O O Si O O O Si O O Si Si O O Hf O O O Hf Hf O O O O Hf O O Hf O O Hf O Hf O O O Hf O O O O O Hf Hf O O O O O O O Hf O O O O O O O Hf Hf Hf Hf O O O O O Hf O O Hf Hf O O Hf Hf O O Hf Hf O Hf Hf O O Sr O O O Sr O O Sr O Ca Sr O O Sr Sr Ca", "tags": "0001110111010010110000111011001110100011000101001010110000100111100011111221121121211121112222111222211222222112111211222111222222121121121112211111111111111111", "positions_angstrom": [[0.65, 7.372, 8.615], [7.923, 1.244, 8.844], [8.606, 9.774, 5.831], [2.614, 5.173, 11.113], [4.167, 10.091, 12.063], [7.838, 6.482, 10.013], [7.054, 9.508, 6.274], [6.62, 6.602, 11.125], [8.378, 2.765, 9.182], [6.527, 5.832, 12.61], [3.577, 5.791, 7.206], [5.181, 7.498, 19.441], [9.646, 9.429, 8.139], [1.666, 3.479, 5.279], [8.797, 7.753, 10.09], [0.365, 2.667, 7.377], [0.172, 5.654, 12.158], [6.698, 0.332, 12.386], [6.63, 6.561, 7.009], [2.725, 1.775, 6.901], [2.504, 6.864, 6.607], [7.392, 6.573, 8.454], [3.017, 4.373, 9.819], [2.033, 3.1, 9.613], [5.682, 3.409, 10.946], [6.426, 0.661, 8.581], [5.611, 0.361, 9.936], [9.278, 4.829, 12.009], [10.016, 9.482, 6.571], [9.395, 3.806, 5.506], [9.898, 2.422, 9.802], [8.725, 5.162, 10.447], [5.921, 1.764, 14.646], [0.58, 0.2, 6.388], [4.956, 2.132, 11.688], [1.262, 1.297, 7.39], [8.175, 3.65, 7.819], [7.003, 2.709, 5.58], [7.125, 3.112, 10.255], [5.67, 6.45, 13.813], [0.353, 3.848, 6.23], [1.536, 0.612, 8.819], [5.041, 6.431, 7.298], [4.598, 3.929, 9.866], [3.737, 4.37, 6.46], [8.504, 5.559, 16.771], [5.783, 1.675, 5.889], [3.136, 2.977, 5.895], [9.322, 3.295, 12.443], [4.432, 2.27, 5.162], [6.087, 9.784, 14.847], [7.929, 3.869, 6.233], [6.835, 0.5, 14.056], [1.033, 1.872, 9.987], [6.676, 9.743, 7.847], [6.801, 7.912, 6.104], [5.627, 1.62, 7.524], [6.175, 0.134, 5.448], [8.084, 5.5, 12.975], [0.434, 5.36, 6.847], [0.163, 8.031, 6.154], [10.064, 8.459, 9.375], [0.091, 9.34, 10.577], [5.784, 4.384, 12.247], [8.895, 6.59, 18.002], [0.928, 6.899, 7.06], [2.892, 5.455, 8.638], [7.207, 5.324, 6.122], [5.311, 0.532, 11.53], [1.808, 5.825, 12.372], [2.233, 7.383, 12.462], [4.907, 7.47, 17.796], [10.352, 2.793, 17.957], [1.675, 0.202, 21.825], [10.419, 8.307, 23.835], [3.153, 9.711, 18.786], [4.972, 5.915, 16.306], [3.422, 1.619, 22.308], [4.944, 4.752, 17.947], [10.347, 6.668, 20.18], [6.924, 0.249, 23.78], [3.371, 7.067, 15.804], [10.42, 6.867, 22.312], [6.95, 1.085, 20.109], [9.071, 1.303, 17.949], [8.629, 5.17, 19.664], [5.171, 7.982, 22.021], [3.495, 1.32, 20.277], [2.817, 8.416, 17.275], [3.205, 1.98, 15.754], [5.172, 9.455, 23.41], [8.682, 5.454, 21.826], [3.421, 0.25, 23.781], [8.668, 7.98, 22.024], [4.798, 0.698, 16.138], [1.675, 6.909, 18.289], [0.879, 8.999, 17.02], [6.918, 8.308, 23.838], [5.171, 2.733, 22.018], [6.923, 5.498, 23.78], [5.172, 4.205, 23.409], [1.765, 0.446, 19.69], [1.661, 1.68, 18.067], [10.424, 5.498, 23.785], [3.422, 5.5, 23.783], [3.422, 8.31, 23.836], [8.682, 0.202, 21.826], [1.674, 5.452, 21.826], [10.424, 0.248, 23.783], [3.328, 3.252, 17.48], [10.351, 4.182, 19.636], [8.672, 2.731, 22.023], [4.677, 1.87, 17.939], [3.862, 6.715, 20.089], [8.581, 4.17, 17.654], [1.671, 7.98, 22.025], [9.48, 5.514, 15.541], [1.621, 5.295, 19.561], [3.42, 6.87, 22.31], [6.919, 6.869, 22.312], [1.672, 9.455, 23.411], [8.407, 0.72, 14.224], [5.653, 8.961, 19.785], [3.349, 9.806, 15.844], [5.176, 0.206, 21.825], [10.423, 3.058, 23.832], [8.672, 9.454, 23.41], [6.92, 3.059, 23.834], [1.674, 2.73, 22.021], [1.674, 4.204, 23.41], [10.36, 8.078, 18.605], [3.424, 3.058, 23.835], [6.456, 6.488, 19.875], [5.166, 0.361, 19.439], [6.921, 1.621, 22.31], [7.073, 3.975, 20.016], [8.602, 9.113, 18.608], [8.675, 4.204, 23.41], [5.226, 4.631, 19.929], [0.289, 9.533, 19.823], [8.813, 0.309, 19.618], [10.423, 1.617, 22.309], [5.173, 5.455, 21.824], [3.243, 4.033, 19.692], [8.629, 3.155, 14.794], [0.1, 2.664, 16.009], [1.551, 4.305, 17.748], [2.271, 4.87, 13.579], [7.198, 8.607, 16.814], [10.455, 1.528, 20.176], [5.829, 10.294, 17.555], [4.096, 8.329, 13.801], [1.213, 1.219, 11.404], [1.313, 0.716, 16.007], [1.348, 5.475, 15.642], [3.85, 4.385, 15.795], [7.0, 6.007, 16.32], [2.337, 9.28, 10.763], [9.358, 0.787, 11.902], [3.878, 3.29, 13.857]]}, "structure_after_r2SCAN": {"cell_angstrom": [10.5, 10.5, 29.0], "elements": "O O O O O Si Si O Si Si Si Si O O O O O O Si O O O Si O Si Si O Si Si O O O O O O Si O O O O Si O O O O Si Si Si O O O Si Si Si O O O O O O O Si O O O Si O O Si Si O O Hf O O O Hf Hf O O O O Hf O O Hf O O Hf O Hf O O O Hf O O O O O Hf Hf O O O O O O O Hf O O O O O O O Hf Hf Hf Hf O O O O O Hf O O Hf Hf O O Hf Hf O O Hf Hf O Hf Hf O O Sr O O O Sr O O Sr O Ca Sr O O Sr Sr Ca", "tags": "0001110111010010110000111011001110100011000101001010110000100111100011111221121121211121112222111222211222222112111211222111222222121121121112211111111111111111", "positions_angstrom": [[0.65, 7.372, 8.615], [7.923, 1.244, 8.844], [8.606, 9.774, 5.831], [2.854, 5.166, 11.154], [4.337, 10.218, 12.144], [7.931, 6.531, 9.99], [7.054, 9.508, 6.274], [6.758, 6.656, 11.142], [8.438, 2.753, 9.166], [6.775, 5.866, 12.61], [3.577, 5.791, 7.206], [5.917, 7.727, 19.302], [9.646, 9.429, 8.139], [1.666, 3.479, 5.279], [8.818, 7.848, 10.06], [0.365, 2.667, 7.377], [0.4, 5.762, 12.021], [6.923, 0.446, 12.28], [6.63, 6.561, 7.009], [2.725, 1.775, 6.901], [2.504, 6.864, 6.607], [7.392, 6.573, 8.454], [3.136, 4.386, 9.821], [2.138, 3.119, 9.606], [5.812, 3.493, 10.933], [6.426, 0.661, 8.581], [5.613, 0.4, 9.937], [9.519, 4.908, 11.919], [10.016, 9.482, 6.571], [9.395, 3.806, 5.506], [9.97, 2.398, 9.747], [8.884, 5.249, 10.38], [6.417, 1.887, 14.562], [0.58, 0.2, 6.388], [5.103, 2.228, 11.698], [1.262, 1.297, 7.39], [8.175, 3.65, 7.819], [7.003, 2.709, 5.58], [7.254, 3.168, 10.267], [6.012, 6.485, 13.876], [0.353, 3.848, 6.23], [1.536, 0.612, 8.819], [5.041, 6.431, 7.298], [4.73, 3.967, 9.82], [3.737, 4.37, 6.46], [9.131, 5.704, 16.637], [5.783, 1.675, 5.889], [3.136, 2.977, 5.895], [9.614, 3.376, 12.327], [4.432, 2.27, 5.162], [6.503, 9.867, 14.726], [7.929, 3.869, 6.233], [7.22, 0.59, 13.941], [1.12, 1.903, 9.969], [6.676, 9.743, 7.847], [6.801, 7.912, 6.104], [5.627, 1.62, 7.524], [6.175, 0.134, 5.448], [8.337, 5.555, 12.905], [0.434, 5.36, 6.847], [0.163, 8.031, 6.154], [10.13, 8.48, 9.371], [0.221, 9.327, 10.559], [5.95, 4.474, 12.226], [9.633, 6.762, 17.808], [0.928, 6.899, 7.06], [2.892, 5.455, 8.638], [7.207, 5.324, 6.122], [5.466, 0.635, 11.549], [2.017, 5.892, 12.366], [2.491, 7.44, 12.451], [5.608, 7.684, 17.664], [11.005, 2.959, 17.931], [2.395, 0.435, 21.723], [11.139, 8.541, 23.733], [3.83, 9.911, 18.709], [5.586, 6.095, 16.166], [4.142, 1.852, 22.207], [5.592, 4.935, 17.82], [11.015, 6.875, 20.082], [7.644, 0.482, 23.678], [3.948, 7.237, 15.776], [11.14, 7.1, 22.21], [7.664, 1.306, 20.001], [9.737, 1.452, 17.852], [9.272, 5.394, 19.559], [5.891, 8.215, 21.92], [4.206, 1.545, 20.175], [3.465, 8.582, 17.25], [3.771, 2.158, 15.694], [5.892, 9.688, 23.308], [9.402, 5.687, 21.724], [4.141, 0.483, 23.679], [9.388, 8.213, 21.922], [5.352, 0.864, 16.077], [2.354, 7.09, 18.249], [1.512, 9.122, 16.922], [7.638, 8.541, 23.736], [5.891, 2.966, 21.916], [7.643, 5.731, 23.679], [5.892, 4.438, 23.307], [2.474, 0.655, 19.616], [2.337, 1.88, 18.003], [11.144, 5.732, 23.683], [4.142, 5.733, 23.681], [4.142, 8.543, 23.734], [9.402, 0.435, 21.724], [2.394, 5.685, 21.724], [11.144, 0.481, 23.681], [3.956, 3.454, 17.403], [10.982, 4.379, 19.577], [9.392, 2.964, 21.921], [5.308, 2.065, 17.835], [4.621, 6.94, 19.971], [9.231, 4.345, 17.57], [2.391, 8.213, 21.923], [10.038, 5.566, 15.357], [2.245, 5.474, 19.496], [4.14, 7.103, 22.208], [7.639, 7.102, 22.21], [2.392, 9.688, 23.309], [8.806, 0.73, 14.057], [6.358, 9.192, 19.661], [3.905, 9.97, 15.798], [5.896, 0.439, 21.723], [11.143, 3.291, 23.731], [9.392, 9.687, 23.309], [7.64, 3.292, 23.732], [2.394, 2.964, 21.919], [2.394, 4.437, 23.308], [11.009, 8.275, 18.527], [4.144, 3.291, 23.733], [7.194, 6.722, 19.723], [5.884, 0.598, 19.336], [7.641, 1.854, 22.208], [7.728, 4.211, 19.922], [9.245, 9.27, 18.549], [9.395, 4.437, 23.308], [5.879, 4.883, 19.81], [0.968, 9.752, 19.711], [9.512, 0.482, 19.533], [11.143, 1.85, 22.207], [5.893, 5.688, 21.722], [3.906, 4.267, 19.612], [9.275, 3.164, 14.764], [0.735, 2.77, 15.972], [2.17, 4.484, 17.688], [2.438, 4.956, 13.599], [7.858, 8.813, 16.701], [11.149, 1.748, 20.06], [6.513, 10.522, 17.434], [4.476, 8.439, 13.779], [1.336, 1.236, 11.371], [1.923, 0.846, 15.994], [1.887, 5.779, 15.698], [4.39, 4.592, 15.706], [7.628, 6.192, 16.238], [2.47, 9.387, 10.869], [9.502, 0.728, 11.76], [4.148, 3.467, 13.841]]}, "run_times": ["melt and quench of 2 cells with the learned potential PET-MAD, 64 runs (160 atoms): 2,532 to 5,174 s each on 4 vCPUs (AMD EPYC, Intel Xeon).", "r²SCAN relaxation, 127 runs (160 atoms): 103 to 1,049 s each on 16 vCPUs (AMD EPYC, Intel Xeon).", "HSE06 single point, 4 runs (160 atoms): 415 to 643 s each on 16 vCPUs (AMD EPYC)."]}